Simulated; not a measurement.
{"formula": "HfTiFeRu", "space_group": "P4mm", "property": "orbital make-up of the electronic states", "method": {"name": "r²SCAN, with Löwdin's projections of the states", "program": "our DFT code", "known_error": "In our tests on 61 crystals, our DFT code and VASP agreed within 0.05 eV on a centre and 1 point on a share nine times in ten, but another choice of orbitals often changes a share by 10 to 60% of itself, and typically moves a centre by 0.1 eV, or by 0.3 for an early metal's d and 0.7 for a metal's p."}, "notes": ["Our DFT code projects the states on free atoms' orbitals, made orthogonal by Löwdin's method, and our own script averages over energy, so counts and shares are approximate.", "A shell's centre is the mean energy of the middle 80% of its filled states, over all its element's atoms, and its marks are the means around their 10% and 90% points. Its count includes its share of the bonds, so a formally empty shell has one too.", "Energies are from the Fermi level, and states are counted down to −12 eV, or −17 for Hf 5d and Ti 3d. A shell may have gaps between its marks, so its centre is a mean and needn't be a level. Weight in a distant band can pull a mark far out, and the centre too.", "Densities of states are of both spins, and are converged to about 5%, except beside narrow peaks and in dips. Those at the Fermi level are averaged over about 0.1 eV, so beside a steep edge they take in its tail.", "The rest of the states lies in shells that aren't named, such as most elements' outer s, or in no orbital, as between the atoms. Most metals' empty p shells aren't projected on, so their neighbours' counts and shares take in part of that weight.", "These states are calculated without spin–orbit coupling, which would split Hf 5d.", "The remaining notes are on the crystal's structure and ground state.", "r²SCAN puts the magnetic metals Cr, Fe and Co too low in energy beside many of their compounds, so one that has been made can seem unstable, most of all where that element is among its competing phases.", "r²SCAN can give a metal moments that are too large, or that the real one lacks, and can choose the wrong order."], "structure": {"cell": {"a": 3.116, "c": 6.181}, "sites": [["Hf", "1a", 0, 0, 0], ["Ti", "1a", 0, 0, 0.4864], ["Fe", "1b", 0.5, 0.5, 0.2544], ["Ru", "1b", 0.5, 0.5, 0.7304]], "relaxed_in": "r²SCAN", "starting_structure": "a calculated one from the Alexandria database"}, "values": {"filled_shells": {"Hf 5d": {"electrons_per_atom": 3.1, "centre_eV": -2.64, "lower_mark_eV": -4.4, "upper_mark_eV": -0.9}, "Ti 3d": {"electrons_per_atom": 2.8, "centre_eV": -2.2, "lower_mark_eV": -4.0, "upper_mark_eV": -0.7}, "Fe 3d": {"electrons_per_atom": 6.9, "centre_eV": -1.69, "lower_mark_eV": -3.2, "upper_mark_eV": -0.6}, "Ru 4d": {"electrons_per_atom": 7.4, "centre_eV": -2.75, "lower_mark_eV": -4.2, "upper_mark_eV": -1.3}}, "states_at_the_fermi_level_per_eV_per_atom": 0.28, "mean_states_per_eV_per_atom_in_ranges_from_the_fermi_level": {"−1.5 to 0 eV": 1.06, "−0.3 to 0 eV": 0.32, "0 to 0.3 eV": 0.29, "0 to 1.5 eV": 0.72}, "shares_at_the_fermi_level_percent": {"Ti 3d": 24, "Fe 3d": 21, "Hf 5d": 20, "Ru 4d": 10, "the rest": 24}, "states_at_the_fermi_level_per_eV_per_atom_of_its_element": {"Hf 5d": 0.22, "Ti 3d": 0.27, "Fe 3d": 0.23, "Ru 4d": 0.12}}, "ground_state": {"method": "r²SCAN", "program": "our DFT code", "energy_above_hull_meV_per_atom": 67, "magnetic_order": "antiferromagnetic"}, "notes_on_the_results": {"notes": ["Within 1.5 eV of the Fermi level the density of states, per eV and atom and averaged over about 0.1 eV, is highest (2.06) at the lower end of that range. Within 1.5 eV of the Fermi level it is lowest (0.27) at +0.10 eV."]}, "run_times": {"this_property": ["Our DFT code, r²SCAN single point with density of states (8 atoms, 363 k-points, 2,646-point k-mesh for the density of states, spin-polarised): 37 s on 16 vCPUs (AMD EPYC)."]}}